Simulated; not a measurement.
{"formula": "Sr2CaTe3", "space_group": "P-3m1", "property": "Seebeck coefficient against doping and temperature", "of": {"carriers": "electrons"}, "method": {"name": "Boltzmann equation at a constant relaxation time, on r²SCAN's bands with spin–orbit coupling and without rVV10", "program": "The DFT code and BoltzTraP2 26.3.1", "known_error": "In our only tests with gaps over 1 eV in r²SCAN, on three oxides and TiCoSb, whose gaps reach 2.2 eV, it fell short of all 14 measured coefficients, typically by a third. Our checks add no k-points between the lines that a note describes, so a value can occasionally be off by several times what they show, above all where many bands cross near an edge, as in a supercell."}, "notes": ["Each mass is that of one parabolic band with as many electrons and the same conductivity or Seebeck coefficient.", "The values without an axis are for grains of all orientations side by side.", "While one sign of carrier conducts, the coefficient depends on how the relaxation time changes with energy, and not on its length. The second set of values has scattering in proportion to the density of states, which in doped crystals missed measurements by more, nearly always falling short, and sometimes had the wrong sign.", "The highest power factor is sought among the dopings of 10¹⁷ to 10²¹ per cm³ that give the coefficient the carriers' own sign, and leave the Fermi level within 0.5 eV of the gap.", "Doping only moves the Fermi level in the static crystal's bands, which is crude at 10²¹ per cm³. Phonon drag and polarons are left out, and whether the crystal can be so doped or so heated isn't calculated.", "The remaining notes are on the crystal's structure and ground state.", "The gap in r²SCAN+rVV10 is typically 20 to 30% too narrow, by our tests.", "With spin–orbit coupling a gap in r²SCAN+rVV10 is usually too narrow, so it needn't be nearer the real one than the gap without."], "structure": {"cell": {"a": 4.637, "c": 11.369}, "sites": [["Sr", "2d", "1/3", "2/3", 0.3283], ["Ca", "1a", 0, 0, 0], ["Te", "1b", 0, 0, 0.5], ["Te", "2d", "1/3", "2/3", 0.8442]], "relaxed_in": "r²SCAN+rVV10", "starting_structure": "a calculated one from the Open Quantum Materials Database"}, "values": {"net_doping_per_cm3": [1e+18, 1e+19, 1e+20, 1e+21], "seebeck_coefficient_microvolt_per_K": {"300 K": [-484, -288, -116, -28], "600 K": [-574, -377, -189, -57], "900 K": [-627, -430, -237, -83]}, "seebeck_coefficient_with_scattering_by_density_of_states_microvolt_per_K": {"300 K": [-438, -245, -83, -15], "600 K": [-527, -330, -147, -32], "900 K": [-578, -381, -191, -50]}, "seebeck_coefficient_by_axis_microvolt_per_K": {"a": {"300 K": [-483, -288, -116, -29], "600 K": [-574, -377, -189, -57], "900 K": [-628, -430, -237, -84]}, "c": {"300 K": [-484, -288, -116, -28], "600 K": [-574, -377, -189, -57], "900 K": [-627, -429, -237, -82]}}, "conductivity_over_relaxation_time_1e18_per_ohm_m_s": {"300 K": [0.077, 0.77, 7.6, 67], "600 K": [0.075, 0.75, 7.4, 66], "900 K": [0.073, 0.72, 7.2, 65]}, "conductivity_over_relaxation_time_by_axis_1e18_per_ohm_m_s": {"a": {"300 K": [0.077, 0.77, 7.5, 66], "600 K": [0.075, 0.75, 7.3, 66], "900 K": [0.072, 0.72, 7.1, 65]}, "c": {"300 K": [0.078, 0.77, 7.6, 67], "600 K": [0.075, 0.75, 7.4, 66], "900 K": [0.073, 0.73, 7.2, 65]}}, "undoped_seebeck_coefficient_microvolt_per_K": {"900 K": -298}, "undoped_seebeck_coefficient_with_scattering_by_density_of_states_microvolt_per_K": {"900 K": -183}, "undoped_seebeck_coefficient_by_axis_microvolt_per_K": {"a": {"900 K": -295}, "c": {"900 K": -302}}, "undoped_conductivity_over_relaxation_time_1e18_per_ohm_m_s": {"900 K": 0.00014}, "undoped_conductivity_over_relaxation_time_by_axis_1e18_per_ohm_m_s": {"a": {"900 K": 0.00014}, "c": {"900 K": 0.00014}}, "undoped_carriers_of_each_sign_per_cm3": {"900 K": 1200000000000000.0}, "fermi_level_above_the_conduction_band_bottom_eV": {"300 K": [-0.08, -0.02, 0.08, 0.36], "600 K": [-0.22, -0.09, 0.05, 0.36], "900 K": [-0.37, -0.19, 0.01, 0.35]}, "conductivity_mass_in_electron_masses": {"300 K": [0.36, 0.37, 0.37, 0.42], "600 K": [0.38, 0.38, 0.38, 0.43], "900 K": [0.39, 0.39, 0.39, 0.43]}, "seebeck_mass_in_electron_masses": {"300 K": [0.93, 0.93, 0.93, 0.95], "600 K": [0.93, 0.93, 0.94, 0.97], "900 K": [0.94, 0.94, 0.94, 0.97]}, "highest_power_factor_over_relaxation_time_1e10_W_per_m_K2_s": {"300 K": 10, "600 K": 28, "900 K": 51}, "doping_at_that_power_factor_per_cm3": {"300 K": 8e+19, "600 K": 2e+20, "900 K": 4e+20}, "seebeck_coefficient_at_that_power_factor_microvolt_per_K": {"300 K": -130, "600 K": -135, "900 K": -136}, "gap_of_these_bands_eV": 1.77}, "ground_state": {"method": "r²SCAN+rVV10", "program": "dft", "energy_above_hull_meV_per_atom": 6, "magnetic_order": "none"}, "notes_on_the_results": {"notes": ["The bands have a gap of 1.77 eV, against a gap of 2.04 eV without spin–orbit coupling.", "Within 0.3 eV of their bottom, the conduction bands have minima at M (3 valleys). Valleys with a barrier of under 15 meV between them count as one. Where two bands cross, the interpolation can make the crossing look like a valley.", "The sums count the calculated bands' states within 1.2 eV of the band edges, with BoltzTraP2's limit on the Fermi function's argument (fd._FD_XMAX) set to 60. For the second set, our script finds the mean squared velocity at each energy in bins of 0.005 meV, on up to eight randomly shifted k-meshes.", "BoltzTraP2 interpolated the bands from 500 k-points that symmetry leaves distinct, and misses further points near the edges by about 1 meV. The crystal's lattice planes lie up to 11.4 Å apart, so each k-point near a band edge was put on a line of 12 across the zone, at right angles to those planes. As a check, the sums were repeated with lines of half as many, and with a Fourier series that is smoother from one line to the next, each time with other random shifts. That changes the given tables of Seebeck coefficients and conductivities by 4% or less, with a coefficient's size taken as at least 86 μV/K and at most 500.", "The undoped values hang on the gap, and the coefficient above all on the assumption that electrons and holes have the same relaxation time. At 900 K they hold only for a perfect crystal, since a real one's defects can outnumber so few carriers. At 300 and 600 K so few carriers cross the gap that they aren't given."]}, "run_times": {"this_property": ["r²SCAN single point, 2 runs (6 atoms): 6 s (50 k-points) and 8 s (243 k-points) on 4 vCPUs (AMD EPYC).", "r²SCAN single point with band energies, 2 runs (6 atoms, 50 k-points): 7 s (bands at 20 k-points) and 9 s (bands at 52 k-points) on 4 vCPUs (AMD EPYC).", "r²SCAN+SOC single point with band energies, 3 runs (6 atoms, 50 k-points): from 11 s (bands at 31 k-points) to 27 s (bands at 102 k-points) on 16 vCPUs (Intel Xeon), summing to 65 s.", "r²SCAN+SOC single point with band energies, 2 runs (6 atoms, 50 k-points, bands at 150 k-points): 70 to 71 s each on 4 vCPUs (Intel Xeon).", "BoltzTraP2, band interpolation and Boltzmann transport, 3 runs (6 atoms, 8 bands): from 9 s (401 irreducible k-points) to 10 s (500 irreducible k-points) on 4 vCPUs (AMD EPYC), summing to 28 s.", "BoltzTraP2, band interpolation and search for valleys (6 atoms, 8 bands, 206 irreducible k-points): 3 s on 4 vCPUs (AMD EPYC).", "Together these used 31 vCPU-minutes."]}}